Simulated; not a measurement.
{"formula": "YVPt2Sn2", "space_group": "Pmn2_1", "property": "relaxed structure and formation energy", "method": {"name": "r²SCAN", "program": "dft", "known_error": "On alloys and other crystals with few anions or none in our tests, it missed measured formation enthalpies by 0.05 eV per atom and volumes by 1.5% on average. Its competing phases and elements may have used any of our builds. Put on one zero, their energies agreed within 0.13 meV per atom in nine of ten, but about one magnetic run in fifty ended in another state."}, "notes": ["A learned potential took the relaxation's first steps, and DFT finished it. No distortion of lower symmetry was looked for, except any that an order of spins or orbitals brings, so the crystal may be unstable against one.", "The values with spin–orbit coupling rest on a further run, with no atom moved. All the others leave it out.", "The hull is built from a list of measured and predicted phases of these elements, in the same method. Most of those were relaxed by a learned potential and then loosely by DFT, which in a few left the potential's cell as it was.", "In our tests the cohesive energies of 22 transition metals missed by 0.4 eV per atom on average, and a compound carries its elements' errors in proportion.", "A label such as Pt1 counts that element's sites, in the structure's order.", "Our list of phases has no other structure of this formula, so none was compared.", "In an intermetallic compound, boride, carbide or silicide of a transition metal, the gap in r²SCAN can be too wide as well as too narrow."], "caution": "Some of these results are doubtful; see the notes after them.", "values": {"formation_energy_eV_per_atom": -0.805, "energy_above_hull_meV_per_atom": 37, "cohesive_energy_eV_per_atom": 5.25, "band_gap_eV": 0.41, "gap_is_direct": false, "least_direct_gap_eV": 0.86, "density_g_per_cm3": 9.98, "volume_Å3_per_atom": 21.29, "magnetic_order": "none", "formation_energy_with_spin_orbit_eV_per_atom": -0.797, "band_gap_with_spin_orbit_eV": 0.36, "least_direct_gap_with_spin_orbit_eV": 0.78, "dimensions_of_bonding": 3, "is_polar": true, "nearest_neighbours_Å": {"V–Pt": 2.46, "Pt–Sn": 2.62, "Y–Pt": 2.83}, "neighbours": {"Y": "4 Pt (2 at 2.83, 1 at 2.88 and 1 at 2.97 Å) and 6 Sn (1 at 3.15, 4 at 3.21 and 1 at 3.24 Å)", "V": "4 Pt (1 at 2.46, 1 at 2.62 and 2 at 2.72 Å) and 6 Sn at 3.08 to 3.31 Å", "Pt1": "3 V (1 at 2.62 and 2 at 2.72 Å), 4 Sn (1 at 2.62, 1 at 2.70 and 2 at 2.72 Å) and 1 Y at 2.97 Å", "Pt2": "1 V at 2.46 Å, 4 Sn (2 at 2.72, 1 at 2.77 and 1 at 3.06 Å) and 3 Y (2 at 2.83 and 1 at 2.88 Å)", "Sn1": "4 Pt (1 at 2.70, 2 at 2.72 and 1 at 3.06 Å), 2 V at 3.14 Å and 4 Y (1 at 3.15, 2 at 3.21 and 1 at 3.24 Å)", "Sn2": "4 Pt (1 at 2.62, 2 at 2.72 and 1 at 2.77 Å), 4 V (1 at 3.08, 2 at 3.11 and 1 at 3.31 Å) and 2 Y at 3.21 Å"}, "lowest_mixture_of_other_formulas": [{"formula": "YPtSn", "space_group": "P-62m", "share_of_atoms": 0.5, "formation_energy_eV_per_atom": -1.183, "structure_is_by_analogy": true}, {"formula": "Pt2Sn3", "space_group": "P6_3/mmc", "share_of_atoms": 0.278, "formation_energy_eV_per_atom": -0.511, "structure_is_from": "the Materials Project"}, {"formula": "V3Pt", "space_group": "Pm-3n", "share_of_atoms": 0.222, "formation_energy_eV_per_atom": -0.492, "structure_is_from": "the Materials Project"}], "energy_above_that_mixture_meV_per_atom": 37}, "structure": {"cell": {"a": 4.481, "b": 8.932, "c": 6.383}, "sites": [["Y", "2a", 0, 0.1227, 0], ["V", "2a", 0, 0.62, 0.0131], ["Pt", "2a", 0, 0.3926, 0.2721], ["Pt", "2a", 0, 0.846, 0.2325], ["Sn", "2a", 0, 0.1343, 0.4928], ["Sn", "2a", 0, 0.6209, 0.5309]], "relaxed_in": "r²SCAN", "before_relaxation": {"source": "a calculated one from the Open Quantum Materials Database", "space_group": "Pmn2_1", "cell": {"a": 4.5, "b": 8.939, "c": 6.4}, "sites": [["Y", "2a", 0, 0.1237, 0], ["V", "2a", 0, 0.6207, 0.0111], ["Pt", "2a", 0, 0.3922, 0.2716], ["Pt", "2a", 0, 0.847, 0.2325], ["Sn", "2a", 0, 0.1324, 0.4923], ["Sn", "2a", 0, 0.6208, 0.5313]]}}, "notes_on_the_results": {"notes": ["With a gap as narrow as this crystal's, r²SCAN can put the wrong valley lowest, as it does in Ge.", "The formation energy is relative to hcp Y (ferromagnetic in r²SCAN, unlike the real metal; the moments lower that metal by about 40 meV per Y atom), bcc V, fcc Pt and grey Sn.", "No moments survive from a start with parallel spins.", "The band gap is indirect, from the zone-boundary point k = (0, 0.5, 0) to the zone-boundary point k = (0.5, 0, 0). The least direct gap lies at a point near k = (0.31, 0, 0). Here k is in the reciprocal axes of the conventional cell."]}, "run_times": {"relaxation_and_ground_state": ["The learned potential PET-OMat, first guess at the structure, which DFT may not use (12 atoms): 8 s on 4 vCPUs (AMD EPYC).", "r²SCAN single point, 4 runs (12 atoms): from 18 s (48 k-points) to 33 s (192 k-points) on 4 vCPUs (AMD EPYC), summing to 1.8 min.", "r²SCAN relaxation (12 atoms, 80 k-points, 6 steps): 14 s on 16 vCPUs (AMD EPYC).", "r²SCAN single point with band energies (12 atoms, 96 k-points, bands at 115 k-points): 20 s on 16 vCPUs (AMD EPYC).", "r²SCAN single point with band energies, 2 runs (12 atoms, 96 k-points): 23 s (bands at 12 k-points) and 37 s (bands at 33 k-points) on 4 vCPUs (AMD EPYC).", "r²SCAN+SOC single point with band energies (12 atoms, 48 k-points, bands at 16 k-points): 20 s on 16 vCPUs (AMD EPYC).", "Together these used 26 vCPU-minutes."]}}